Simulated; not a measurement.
{"formula": "Ca2Co2AlC", "space_group": "Immm", "property": "magnetic ground state among collinear orders", "method": {"name": "r²SCAN", "program": "dft", "known_error": "On metals of V to Ni other than oxides and halides in our tests, it told rightly whether a magnet has a net moment or is an antiferromagnet in 82 of 96, made strong magnets' net moments 14% too large on average, and gave moments to 13 of 22 that have no magnetic order. Its competing phases and elements may have used any of our builds. Put on one zero, their energies agreed within 0.13 meV per atom in nine of ten, but about one magnetic run in fifty ended in another state."}, "notes": ["The moments are spins alone, and a site's is that within a sphere whose radius is about 0.4 of its atom's shortest bond.", "r²SCAN puts the magnetic metals Cr, Fe and Co too low in energy beside many of their compounds, so one that has been made can seem unstable, most of all where that element is among its competing phases.", "Plain r²SCAN's moments in the antiferromagnetic metals that we tested were about right where the measured ones are large, but 1 to 2 μB too high where those are about 2 μB or less. Plain r²SCAN also gives moments, small or large, to many metals that have no magnetic order."], "caution": "Some of these results are doubtful; see the notes after them.", "values": {"magnetic_order": "antiferromagnetic", "kind_of_order_is_decided_in_this_method": true, "net_moment_μB_per_formula_unit": 0.0, "site_moments_μB": {"Co": [0.99, -0.99]}, "list_of_orders": [{"order": "the ground state's order (spins opposed in none of the Co–Co pairs at 2.50 Å, all at 3.54 Å and all at 4.06 Å)", "energy_meV_per_magnetic_atom": -76}, {"order": "spins opposed in all of the Co–Co pairs at 2.50 Å, all at 3.54 Å and all at 4.06 Å", "energy_meV_per_magnetic_atom": -13.4}, {"order": "spins opposed in all of the Co–Co pairs at 2.50 Å, all at 3.54 Å and none at 4.06 Å (0.4 μB on Co)", "energy_meV_per_magnetic_atom": -1.4}, {"order": "no moments", "energy_meV_per_magnetic_atom": 0}]}, "structure": {"cell": {"a": 4.056, "b": 6.035, "c": 8.842}, "sites": [["Ca", "4i", 0, 0, 0.3127], ["Co", "4g", 0, 0.2068, 0], ["Al", "2b", 0, 0.5, 0.5], ["C", "2d", 0.5, 0, 0.5]], "relaxed_in": "r²SCAN", "starting_structure": "a calculated one, made by putting other elements into a structure from the Materials Project or the Crystallography Open Database and relaxing it with the learned potential PET-OMat"}, "ground_state": {"method": "r²SCAN", "program": "dft", "energy_above_hull_meV_per_atom": 97}, "notes_on_the_results": {"notes": ["By their coarse meshes of k-points, the list's energies can be several meV off.", "Spins are parallel out to 2.50 Å, and opposed in all of the Co–Co pairs at 3.54 Å and in all at 4.06 Å. The spins form (110) layers 1.4 to 2.0 Å apart, two up and two down.", "This is the lowest state found from 19 collinear starts. The list's distances and energies, per Co, are from rougher runs with fewer k-points, on one structure close to the final one. With the two compared states relaxed and with the full k-points, this state lies 60 meV per Co below the state without moments."]}}